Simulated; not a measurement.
{"formula": "CaFe2In3", "space_group": "Cmcm", "property": "relaxed structure and formation energy", "method": {"name": "r²SCAN", "program": "dft", "known_error": "On magnetic metals in our tests, it missed measured formation enthalpies by 0.08 eV per atom and volumes by 2% on average. Its competing phases and elements may have used any of our builds. Put on one zero, their energies agreed within 0.13 meV per atom in nine of ten, but about one magnetic run in fifty ended in another state."}, "notes": ["The hull is built from a list of measured and predicted phases of these elements, in the same method. Most of those were relaxed by a learned potential and then loosely by DFT, which in a few left the potential's cell as it was.", "In our tests the cohesive energies of 22 transition metals missed by 0.4 eV per atom on average, and a compound carries its elements' errors in proportion.", "The states at the Fermi level are averaged over about 0.1 eV.", "A label such as In1 counts that element's sites, in the structure's order.", "Our list of phases has no other structure of this formula, so none was compared.", "r²SCAN puts the magnetic metals Cr, Fe and Co too low in energy beside many of their compounds, so one that has been made can seem unstable, most of all where that element is among its competing phases. In our tests, the formation energies of CoSb, Co₂P, Zr₂Co, HfCo₂, FeGe, FeSi and Cr₃Si lay about 0.1 to 0.2 eV per atom above measured ones, but those of Pt's alloys with Cr or Fe (CrPt₃, FePt, FePt₃ and Fe₃Pt) lay about as far below.", "r²SCAN can give a metal moments that are too large, or that the real one lacks, and can choose the wrong order."], "values": {"formation_energy_eV_per_atom": -0.033, "energy_above_hull_meV_per_atom": 264, "cohesive_energy_eV_per_atom": 3.13, "band_gap_eV": 0.0, "states_at_fermi_level_per_eV_per_atom": 0.42, "unenhanced_sommerfeld_coefficient_mJ_per_K2_per_mol_of_atoms": 0.98, "density_g_per_cm3": 6.32, "volume_Å3_per_atom": 21.75, "magnetic_order": "antiferromagnetic", "kind_of_order_is_decided_in_this_method": true, "net_moment_μB_per_formula_unit": 0.0, "dimensions_of_bonding": 3, "is_polar": false, "nearest_neighbours_Å": {"Fe–In": 2.66, "Ca–Fe": 3.4}, "neighbours": {"Ca": "4 Fe at 3.40 Å, 11 In at 3.44 to 4.05 Å and 2 Ca at 3.73 Å", "Fe": "6 In (2 at 2.66, 2 at 2.76 and 2 at 2.83 Å), 2 Fe at 2.73 Å and 2 Ca at 3.40 Å", "In1": "4 Fe at 2.76 Å, 4 In (2 at 2.80 and 2 at 2.92 Å) and 1 Ca at 3.62 Å", "In2": "4 Fe (2 at 2.66 and 2 at 2.83 Å), 3 In (1 at 2.92 and 2 at 3.02 Å) and 4 Ca (1 at 3.44, 2 at 3.49 and 1 at 3.93 Å)"}, "lowest_mixture_of_other_formulas": [{"formula": "CaIn2", "space_group": "P6_3/mmc", "share_of_atoms": 0.5, "formation_energy_eV_per_atom": -0.594, "structure_is_from": "the Materials Project"}, {"formula": "Fe", "share_of_atoms": 0.333}, {"formula": "In", "share_of_atoms": 0.167}], "energy_above_that_mixture_meV_per_atom": 264}, "structure": {"cell": {"a": 10.445, "b": 9.142, "c": 5.466}, "sites": [["Ca", "4c", 0, 0.1389, 0.25], ["Fe", "8e", 0.2727, 0, 0], ["In", "4c", 0, 0.5344, 0.25], ["In", "8g", 0.1909, 0.7679, 0.25]], "relaxed_in": "r²SCAN", "before_relaxation": {"source": "a guess, made by putting other elements into a known structure and scaling its cell", "space_group": "Cmcm", "cell": {"a": 10.693, "b": 8.292, "c": 5.725}, "sites": [["Ca", "4c", 0, 0.1615, 0.25], ["Fe", "8e", 0.2988, 0, 0], ["In", "4c", 0, 0.5543, 0.25], ["In", "8g", 0.1946, 0.7804, 0.25]]}}, "notes_on_the_results": {"notes": ["DFT reaches this structure both by itself and after a learned potential has taken the relaxation's first steps. No distortion of lower symmetry was looked for, except any that an order of spins or orbitals brings, so the crystal may be unstable against one.", "The formation energy is relative to fcc Ca, ferromagnetic bcc Fe and tetragonal In."]}, "run_times": {"relaxation_and_ground_state": ["The learned potential PET-OMat, first guess at the structure, which DFT may not use (12 atoms): 11 s on 4 vCPUs (AMD EPYC).", "r²SCAN single point, 11 runs (12 atoms): from 17 s (120 k-points, light settings) to 42 s (144 k-points, spin-polarised, light settings) on 4 vCPUs, summing to 5.8 min.", "r²SCAN single point, 18 runs (spin-polarised): from 13 s (24 atoms, 60 k-points, light settings) to 42 s (24 atoms, 168 k-points) on 16 vCPUs, summing to 5.9 min.", "r²SCAN relaxation, 4 runs (spin-polarised): from 15 s (12 atoms, 54 k-points, 5 steps) to 31 s (12 atoms, 180 k-points, 8 steps) on 16 vCPUs (AMD EPYC), summing to 98 s.", "r²SCAN single point with band energies (24 atoms, 168 k-points, bands at 114 k-points, spin-polarised): 99 s on 16 vCPUs (AMD EPYC).", "Together these used 2.9 vCPU-hours."]}}